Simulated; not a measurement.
{"formula": "LaPtSb", "space_group": "P3m1", "property": "Mössbauer parameters", "of": {"nucleus": "121Sb"}, "method": {"name": "r²SCAN+rVV10", "program": "dft", "known_error": "In our tests its isomer shifts missed 16 measured ones by 0.5 mm/s on average, and its quadrupole couplings missed 83 measured ones of various elements, three of them Sb's, by 10% in the median."}, "notes": ["The parameters are for atoms at rest. Velocities are for the γ ray of 37.13 keV. The coupling is eQVzz, for the ground level's tabulated quadrupole moment Q of −543 mb (Stone, IAEA, INDC(NDS)-0833, 2021).", "The isomer shift is against InSb, from the density at the nucleus by a straight line that is fitted to the measured shifts of 16 sites. In our tests that line put InSb itself at +0.47 mm/s, and not at zero. How well it ranks similar crystals hasn't been tested.", "Spin–orbit coupling is left out, which can move the gradients at and beside Pt and Sb. In our tests it moved some heavy elements' by next to nothing, and Bi's in Bi₂Se₃ by over half."], "caution": "The crystal's structure or ground state is in some doubt; see the notes after the results.", "values": {"sites": {"Sb": {"isomer_shift_mm_per_s": 2.03, "quadrupole_coupling_mm_per_s": 5.96, "Vzz_1e21_V_per_m2": -13.6, "asymmetry": 0, "Vzz_axis": "along c"}}}, "structure": {"cell": {"a": 4.55, "c": 4.227}, "sites": [["La", "1a", 0, 0, 0], ["Pt", "1b", "1/3", "2/3", 0.4588], ["Sb", "1c", "2/3", "1/3", 0.5103]], "relaxed_in": "r²SCAN+rVV10", "starting_structure": "a calculated one from the Alexandria database"}, "ground_state": {"method": "r²SCAN+rVV10", "program": "dft", "energy_above_hull_meV_per_atom": 14, "magnetic_order": "none"}, "notes_on_the_results": {"notes": ["By Löwdin's projections, Sb's valence shell holds 1.51 s and 3.73 p electrons, of which the p orbital along the axis of Vzz holds 1.34 electrons, and the two across it 1.19 each on average. These counts move charge from anions to cations, so they compare only between sites with like neighbours, and to about 0.03 electron. In our tests an imbalance of under 0.2 electron followed the gradient poorly. In a few test crystals an s electron was worth about −19 mm/s of shift, and a p electron +1.", "The remaining notes are on the crystal's structure and ground state.", "The crystal lies 14 meV per atom above another structure of this formula, one built by analogy with a form of PrPtSb, in space group P6_3mc."]}, "run_times": {"this_property": ["r²SCAN+rVV10 single point with electric field gradients, 2 runs (3 atoms): 27 s (6,156 k-points) and 40 s (15,876 k-points) on 16 vCPUs (Intel Xeon).", "r²SCAN+rVV10 single point (3 atoms, 3,600 k-points): 63 s on 4 vCPUs (Intel Xeon).", "Together these used 22 vCPU-minutes."]}}